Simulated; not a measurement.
{"formula": "Sc2In3NpSe6", "space_group": "C2/m", "property": "Mössbauer parameters", "of": {"nucleus": "237Np"}, "method": {"name": "r²SCAN+rVV10", "program": "dft", "known_error": "In our tests its isomer shifts missed 6 measured ones by 6 mm/s on average, of a range of 92."}, "notes": ["The parameters are for atoms at rest. They are calculated with harder PAW data than usual. Velocities are for the γ ray of 59.54 keV. The coupling is eQVzz, for the ground level's tabulated quadrupole moment Q of +3886 mb (Stone, IAEA, INDC(NDS)-0833, 2021).", "The isomer shift is against NpAl₂, from the density at the nucleus by a straight line that is fitted to the measured shifts of 6 sites. So few sites, of which only one is in a metal, make the known error itself unsure. The one of Np(VI) was missed by 16 mm/s when it was left out of the fit. We haven't compared this nucleus's calculated couplings with measured ones.", "Spin–orbit coupling is left out, which can move the gradients at and beside In and Np. In our tests it moved some heavy elements' by next to nothing, and Bi's in Bi₂Se₃ by over half.", "The gradients are those of the magnetic state, whose order, uneven filling of the orbitals or slight distortion can give a site a gradient or an asymmetry that the structure's symmetry forbids.", "The remaining notes are on the crystal's structure and ground state.", "A partly filled 5f shell has several states in r²SCAN, and a calculation can end in one that is up to 0.1 eV per atom above the lowest, with another gap and another ranking of the magnetic orders.", "The ground state's moments on neptunium are the spins alone, without the orbital moments that spin–orbit coupling brings. The real moments on neptunium, and their order, may be quite different, or they may vanish.", "r²SCAN puts the filled 5f levels of neptunium too high and the empty ones too low, so the real gap may be much wider than r²SCAN's.", "The ground state's band edges weren't searched for again with spin–orbit coupling, so its gap with that may be too wide. The ground state's two gaps alone don't show whether spin–orbit coupling has inverted the bands.", "With spin–orbit coupling a gap in r²SCAN+rVV10 is usually too narrow, unless the bands are inverted, so it needn't be nearer the real one than the gap without.", "r²SCAN+rVV10 can choose the wrong magnetic order, or give one to a crystal that really has none."], "caution": "The crystal's structure or ground state is in some doubt; see the notes after the results.", "values": {"sites": {"Np": {"isomer_shift_mm_per_s": 20, "quadrupole_coupling_mm_per_s": null}}}, "structure": {"cell": {"a": 6.96, "b": 12.018, "c": 7.946, "beta": 106.87}, "sites": [["Sc", "4g", 0, 0.1669, 0], ["In", "2c", 0, 0, 0.5], ["In", "4h", 0, 0.3384, 0.5], ["Np", "2b", 0, 0.5, 0], ["Se", "4i", 0.2137, 0, 0.2005], ["Se", "8j", 0.2451, 0.3236, 0.2066]], "relaxed_in": "r²SCAN+rVV10", "starting_structure": "a calculated one from the Alexandria database"}, "ground_state": {"method": "r²SCAN+rVV10", "program": "dft", "energy_above_hull_meV_per_atom": 58, "magnetic_order": "antiferromagnetic", "kind_of_order_is_decided_in_this_method": false}, "notes_on_the_results": {"notes": ["At Np the calculation gives a quadrupole coupling eQVzz of +23.82 mm/s, from Vzz = +12.2 at 62° to its shortest bond (to Se) and η = 0.37, with Vzz in 10²¹ V/m².", "No quadrupole coupling is given as a value, since the f shell may be partly filled, and this calculation can't be relied on for which of its orbitals are filled.", "No hyperfine field is given, since at Np it usually comes mostly from the 5f electrons' orbital moment, which needs spin–orbit coupling.", "The remaining notes are on the crystal's structure and ground state.", "The magnetic order is undecided, since the lowest states are too close to rank with confidence.", "The gap depends on the order: in r²SCAN+rVV10 and on the same k-points, another state, with a net moment of 4.0 μB per formula unit, has a gap that is 0.10 eV narrower."]}, "run_times": {"this_property": ["r²SCAN+rVV10 single point with electric field gradients (24 atoms, 80 k-points, spin-polarised, 800 eV cutoff): 13 min on 16 vCPUs (Intel Xeon)."]}}